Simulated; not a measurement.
{"formula": "MnPd4Cu3", "space_group": "P4/mmm", "property": "relaxed structure and formation energy", "method": {"name": "r²SCAN", "program": "dft", "known_error": "On magnetic metals in our tests, it missed measured formation enthalpies by 0.08 eV per atom and volumes by 2% on average. Its competing phases and elements may have used any of our builds. Put on one zero, their energies agreed within 0.13 meV per atom in nine of ten, but about one magnetic run in fifty ended in another state."}, "notes": ["A learned potential took the relaxation's first steps, and DFT finished it. No distortion of lower symmetry was looked for, except any that an order of spins or orbitals brings, so the crystal may be unstable against one.", "The hull is built from a list of measured and predicted phases of these elements, in the same method. Most of those were relaxed by a learned potential and then loosely by DFT, which in a few left the potential's cell as it was.", "In our tests the cohesive energies of 22 transition metals missed by 0.4 eV per atom on average, and a compound carries its elements' errors in proportion.", "The states at the Fermi level are averaged over about 0.1 eV.", "A label such as Cu1 counts that element's sites, in the structure's order.", "The formation energy is relative to antiferromagnetic δ-Mn (lower in r²SCAN than its usual form), fcc Pd (ferromagnetic in r²SCAN, unlike the real metal; the moments lower that metal by about 10 meV per Pd atom) and fcc Cu.", "Our list of phases has no other structure of this formula, so none was compared.", "r²SCAN can give a metal moments that are too large, or that the real one lacks, and can choose the wrong order."], "structure": {"cell": {"a": 4.25, "c": 6.036}, "sites": [["Mn", "1a", 0, 0, 0], ["Pd", "4i", 0, 0.5, 0.2545], ["Cu", "1b", 0, 0, 0.5], ["Cu", "1c", 0.5, 0.5, 0], ["Cu", "1d", 0.5, 0.5, 0.5]], "relaxed_in": "r²SCAN", "before_relaxation": {"source": "a calculated one from the Alexandria database", "space_group": "P4/mmm", "cell": {"a": 4.315, "c": 6.045}, "sites": [["Mn", "1a", 0, 0, 0], ["Pd", "4i", 0, 0.5, 0.2529], ["Cu", "1b", 0, 0, 0.5], ["Cu", "1c", 0.5, 0.5, 0], ["Cu", "1d", 0.5, 0.5, 0.5]]}}, "values": {"formation_energy_eV_per_atom": -0.257, "energy_above_hull_meV_per_atom": 0, "cohesive_energy_eV_per_atom": 4.17, "band_gap_eV": 0.0, "states_at_fermi_level_per_eV_per_atom": 0.23, "unenhanced_sommerfeld_coefficient_mJ_per_K2_per_mol_of_atoms": 0.54, "density_g_per_cm3": 10.22, "volume_Å3_per_atom": 13.63, "magnetic_order": "antiferromagnetic", "kind_of_order_is_decided_in_this_method": true, "net_moment_μB_per_formula_unit": 0.0, "dimensions_of_bonding": 3, "is_polar": false, "nearest_neighbours_Å": {"Pd–Cu": 2.59, "Mn–Pd": 2.62}, "neighbours": {"Mn": "8 Pd at 2.62 Å and 6 Cu (4 at 3.01 and 2 at 3.02 Å)", "Pd": "6 Cu (4 at 2.59 and 2 at 2.62 Å), 2 Mn at 2.62 Å and 6 Pd (1 at 2.96, 4 at 3.01 and 1 at 3.07 Å)", "Cu1": "8 Pd at 2.59 Å, 4 Cu at 3.01 Å and 2 Mn at 3.02 Å", "Cu2": "8 Pd at 2.62 Å, 4 Mn at 3.01 Å and 2 Cu at 3.02 Å", "Cu3": "8 Pd at 2.59 Å and 6 Cu (4 at 3.01 and 2 at 3.02 Å)"}, "lowest_mixture_of_other_formulas": [{"formula": "MnPd6Cu5", "space_group": "P2/m", "share_of_atoms": 0.75, "formation_energy_eV_per_atom": -0.217, "structure_is_from": "OQMD"}, {"formula": "MnPd2Cu", "space_group": "P4/mmm", "share_of_atoms": 0.25, "formation_energy_eV_per_atom": -0.364, "structure_is_from": "OQMD"}], "energy_above_that_mixture_meV_per_atom": -3}, "notes_on_the_results": {"notes": ["The relaxed crystal is itself among the listed phases, one from Alexandria.", "Its electrons could fill whole bands, but these overlap the next by at least 1.30 eV."]}, "run_times": {"relaxation_and_ground_state": ["The learned potential PET-OMat, first guess at the structure, which DFT may not use (8 atoms): 9 s on 4 vCPUs (AMD EPYC).", "r²SCAN single point, 8 runs (spin-polarised): from 9 s (8 atoms, 96 k-points) to 29 s (8 atoms, 768 k-points) on 4 vCPUs (AMD EPYC), summing to 2.6 min.", "r²SCAN single point, 3 runs (16 atoms, spin-polarised): from 10 s (150 k-points, light settings) to 28 s (384 k-points) on 16 vCPUs (AMD EPYC), summing to 49 s.", "r²SCAN relaxation (8 atoms, 384 k-points, spin-polarised, 7 steps): 15 s on 16 vCPUs (AMD EPYC).", "r²SCAN single point with band energies (16 atoms, 384 k-points, bands at 205 k-points, spin-polarised): 54 s on 16 vCPUs (AMD EPYC).", "Together these used 42 vCPU-minutes."]}}